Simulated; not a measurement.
{"formula": "Sr3Ag4Sn4", "space_group": "Immm", "property": "plasma frequency and Fermi velocity", "method": {"name": "r²SCAN", "program": "The DFT code and BoltzTraP2 26.3.1", "known_error": "In our tests on 28 metals, its plasma frequencies missed the measured ones by 13% in the median and were mostly too high, most of all in the magnets Fe and FeSn, at 1.7 and 2.6 times the measured."}, "notes": ["BoltzTraP2 interpolated the bands from 2189 irreducible k-points. The sums over the Fermi surface are at 300 K, without spin–orbit coupling. The plasma frequency is Drude's, unscreened. All electrons are taken to have one mean free path λ, which isn't calculated. Correlations that make electrons heavier are left out."], "values": {"plasma_frequency_eV": 3.39, "rms_fermi_velocity_1e5_m_per_s": 4.62, "resistivity_times_mean_free_path_1e-16_ohm_m2": 21.4, "lowest_plasma_frequency_eV": 2.98, "highest_plasma_frequency_eV": 3.89, "resistivity_times_mean_free_path_along_best_axis_1e-16_ohm_m2": 16.6, "resistivity_times_mean_free_path_along_worst_axis_1e-16_ohm_m2": 29.6}, "structure": {"cell": {"a": 4.815, "b": 7.584, "c": 15.869}, "sites": [["Sr", "2a", 0, 0, 0], ["Sr", "4j", 0.5, 0, 0.3694], ["Ag", "8l", 0, 0.3108, 0.3308], ["Sn", "4h", 0, 0.1868, 0.5], ["Sn", "4i", 0, 0, 0.2187]], "relaxed_in": "r²SCAN", "starting_structure": "a calculated one from the Alexandria database"}, "ground_state": {"method": "r²SCAN", "program": "dft", "energy_above_hull_meV_per_atom": 32, "magnetic_order": "none"}, "notes_on_the_results": {"notes": ["The plasma frequency is 3.89 eV along a, 3.24 along b and 2.98 along c, with a root mean square of 3.39. On their own k-mesh, these sums have 0.54 states per eV and atom at the Fermi level.", "The resistivity times λ is 16.6 × 10⁻¹⁶ Ω m² along a, 21.6 along b and 29.6 along c, with a harmonic mean of 21.4."]}, "run_times": {"this_property": ["r²SCAN single point with band energies, 10 runs (11 atoms, 160 k-points): from 10 s (bands at 51 k-points) to 50 s (bands at 1,094 k-points) on 16 vCPUs, summing to 5.8 min.", "BoltzTraP2, band interpolation and Boltzmann transport, 5 runs (11 atoms, 6 bands): from 4 s (51 irreducible k-points) to 30 s (2,189 irreducible k-points) on 4 vCPUs (AMD EPYC), summing to 50 s.", "Together these used 96 vCPU-minutes."]}}